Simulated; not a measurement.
{"formula": "Sc6SbSe5", "space_group": "C2/m", "property": "plasma frequency and Fermi velocity", "method": {"name": "r²SCAN", "program": "The DFT code and BoltzTraP2 26.3.1", "known_error": "In our tests on 28 metals, its plasma frequencies missed the measured ones by 13% in the median and were mostly too high, most of all in the magnets Fe and FeSn, at 1.7 and 2.6 times the measured."}, "notes": ["BoltzTraP2 interpolated the bands from 16422 irreducible k-points. The sums over the Fermi surface are at 300 K, without spin–orbit coupling. The plasma frequency is Drude's, unscreened. All electrons are taken to have one mean free path λ, which isn't calculated. Correlations that make electrons heavier are left out."], "values": {"plasma_frequency_eV": 4.01, "rms_fermi_velocity_1e5_m_per_s": 4.87, "resistivity_times_mean_free_path_1e-16_ohm_m2": 15.7, "lowest_plasma_frequency_eV": 3.57, "highest_plasma_frequency_eV": 4.21, "resistivity_times_mean_free_path_along_best_axis_1e-16_ohm_m2": 14.6, "resistivity_times_mean_free_path_along_worst_axis_1e-16_ohm_m2": 18.6}, "structure": {"cell": {"a": 6.776, "b": 11.738, "c": 6.789, "beta": 109.53}, "sites": [["Sc", "4i", 0.2569, 0, 0.7422], ["Sc", "8j", 0.2417, 0.329, 0.7393], ["Sb", "2a", 0, 0, 0], ["Se", "2d", 0, 0.5, 0.5], ["Se", "4g", 0, 0.3326, 0], ["Se", "4h", 0, 0.1635, 0.5]], "relaxed_in": "r²SCAN", "starting_structure": "a calculated one from the Alexandria database"}, "ground_state": {"method": "r²SCAN", "program": "dft", "energy_above_hull_meV_per_atom": 41, "magnetic_order": "none"}, "notes_on_the_results": {"notes": ["The plasma frequency is 4.21 eV along b, 4.19 at 6° from the normal to the bc plane and 3.57 at 6° from c, with a root mean square of 4.01. On their own k-mesh, these sums have 0.55 states per eV and atom at the Fermi level.", "The resistivity times λ is 18.6 × 10⁻¹⁶ Ω m² at 5° from c and 14.6 across that direction, with a harmonic mean of 15.7."]}, "run_times": {"this_property": ["r²SCAN single point with band energies, 22 runs (12 atoms, 192 k-points): from 13 s (bands at 94 k-points) to 80 s (bands at 1,686 k-points) on 16 vCPUs (AMD EPYC), summing to 20 min.", "BoltzTraP2, band interpolation and Boltzmann transport, 4 runs (12 atoms): from 3 s (7 bands, 94 irreducible k-points) to 11 s (8 bands, 1,686 irreducible k-points) on 4 vCPUs (Intel Xeon), summing to 22 s.", "BoltzTraP2, band interpolation and Boltzmann transport, 2 runs (12 atoms, 8 bands): 57 s (4,906 irreducible k-points) and 19 min (16,422 irreducible k-points) on 32 vCPUs.", "Together these used 16 vCPU-hours."]}}